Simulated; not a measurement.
{"formula": "ZrCoRhSi2", "space_group": "I-4m2", "property": "plasma frequency and Fermi velocity", "method": {"name": "r²SCAN", "program": "The DFT code and BoltzTraP2 26.3.1", "known_error": "In our tests on 28 metals, its plasma frequencies missed the measured ones by 13% in the median and were mostly too high, most of all in the magnets Fe and FeSn, at 1.7 and 2.6 times the measured."}, "notes": ["BoltzTraP2 interpolated the bands from 1018 irreducible k-points. The sums over the Fermi surface are at 300 K, without spin–orbit coupling, averaged over magnetic domains. The plasma frequency is Drude's, unscreened. All electrons are taken to have one mean free path λ, which isn't calculated. Correlations that make electrons heavier are left out.", "These are the figures of the magnetic order that is given, and can change much with that order.", "The remaining notes are on the crystal's structure and ground state.", "r²SCAN puts the magnetic metals Cr, Fe and Co too low in energy beside many of their compounds, so one that has been made can seem unstable, most of all where that element is among its competing phases."], "caution": "The crystal's structure or ground state is in some doubt; see the notes after the results.", "structure": {"cell": {"a": 3.822, "c": 9.825}, "sites": [["Zr", "2a", 0, 0, 0], ["Co", "2c", 0, 0.5, 0.25], ["Rh", "2d", 0, 0.5, 0.75], ["Si", "4e", 0, 0, 0.3813]], "relaxed_in": "r²SCAN", "starting_structure": "a calculated one from the Open Quantum Materials Database"}, "values": {"plasma_frequency_eV": 4.19, "rms_fermi_velocity_1e5_m_per_s": 5.13, "resistivity_times_mean_free_path_1e-16_ohm_m2": 15.3, "lowest_plasma_frequency_eV": 3.46, "highest_plasma_frequency_eV": 5.37, "resistivity_times_mean_free_path_along_best_axis_1e-16_ohm_m2": 9.78, "resistivity_times_mean_free_path_along_worst_axis_1e-16_ohm_m2": 21.3}, "ground_state": {"method": "r²SCAN", "program": "dft", "energy_above_hull_meV_per_atom": 20, "magnetic_order": "antiferromagnetic"}, "notes_on_the_results": {"notes": ["The plasma frequency is 3.46 eV in the ab plane and 5.37 along c, with a root mean square of 4.19. On their own k-mesh, these sums have 0.37 states per eV and atom at the Fermi level.", "The resistivity times λ is 21.3 × 10⁻¹⁶ Ω m² in the ab plane and 9.78 along c, with a harmonic mean of 15.3.", "The remaining notes are on the crystal's structure and ground state.", "Only some starts reach its moments, and DFT often gives such a metal moments that the real one lacks, so this one's may not be real."]}, "run_times": {"this_property": ["r²SCAN single point with band energies, 6 runs (10 atoms, 800 k-points, spin-polarised): from 42 s (bands at 148 k-points) to 73 s (bands at 320 k-points) on 16 vCPUs (AMD EPYC), summing to 5.8 min.", "BoltzTraP2, band interpolation and Boltzmann transport, 3 runs (10 atoms, 12 bands): from 5 s (148 irreducible k-points) to 11 s (1,018 irreducible k-points) on 4 vCPUs (AMD EPYC), summing to 26 s.", "Together these used 95 vCPU-minutes."]}}